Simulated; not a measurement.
{"formula": "ErPdSb", "space_group": "F-43m", "property": "lattice thermal conductivity", "of": {"temperature_K": 300}, "method": {"name": "the phonons' Boltzmann equation with three-phonon, four-phonon and isotope scattering, and wave-like tunnelling between branches, on forces from r²SCAN", "program": "Our DFT code, phono3py 4.13 and FourPhonon 1.3, with our own scripts for the force constants", "known_error": "In our test of r²SCAN near 300 K on 44 crystals that are bonded in three dimensions, it lay typically 13% above single crystals' measured values and 50% above polycrystals', and one in ten was off by a factor of 2."}, "notes": ["The crystal is taken as perfectly ordered, and any mixing of its elements on one kind of site, as in a solid solution, would usually lower the conductivity, and greatly if their masses differ widely.", "The conductivity is a mean over directions, for the perfect lattice as it is at 0 K, whether or not that survives to this temperature.", "The force constants were fitted to the forces in 78 randomly displaced supercells, without the long-range forces of Born charges, for which the crystal's gap in r²SCAN is too narrow.", "The strongest bonds set the cubic forces' share, which says little of a loosely held atom.", "The carriers' medians are weighted by the heat that each mode carries, and that of the free path needn't be the product of the other two. These medians follow whichever modes still carry the heat, so more scattering can raise them.", "Branches are counted from the lowest at each wavevector.", "The phonons' mesh has 4,913 wavevectors, and a listed mode's share of the heat is that of all its equivalent wavevectors together. The modes nearest Γ also stand for the longer waves that the mesh misses, so their shares, and those of the lowest frequencies, depend on the mesh.", "Tunnelling between branches is in the conductivity, and is left out of the shares of the heat and of the medians.", "The grains' walls are taken to scatter every phonon.", "The 4f levels of Er, which scatter phonons and hold heat in a real crystal, are left out.", "Wavevectors q are in the reciprocal axes of the conventional cell.", "Our tests of these vibrations against measurement had no crystal with a partly filled 4f shell in the core.", "The values leave out spin–orbit coupling.", "The remaining notes are on the crystal's structure and ground state.", "Er is calculated as trivalent, with its 4f electrons held in the core, so their moment and levels are left out. Its PAW file is pslibrary's, regenerated with an added f projector that was set by agreement with VASP.", "The ground state's values with spin–orbit coupling are our DFT code's without it, plus the changes that VASP finds in r²SCAN, since our DFT code can't add it with our PAW files that hold 4f electrons in the core."], "caution": "The crystal's structure or ground state is in some doubt; see the notes after the results.", "structure": {"cell": {"a": 6.518}, "sites": [["Er", "4a", 0, 0, 0], ["Pd", "4c", 0.25, 0.25, 0.25], ["Sb", "4b", 0.5, 0.5, 0.5]], "relaxed_in": "r²SCAN", "starting_structure": "a calculated one from the Materials Project"}, "values": {"conductivity_W_per_m_K": 7.5, "isotopically_pure_conductivity_W_per_m_K": 7.7, "conductivity_in_100_nm_grains_W_per_m_K": 4.7, "frequency_below_which_heat_is_carried_in_100_nm_grains_cm-1": {"50%": 72, "90%": 125}, "percent_of_heat_by_the_lowest_three_branches_in_100_nm_grains": 77, "lattice_thermal_diffusivity_mm2_per_s": 4.3, "isochoric_heat_capacity_MJ_per_m3_K": 1.74, "heat_carriers": {"median_free_path_nm": 31, "median_speed_km_per_s": 2.1, "median_lifetime_ps": 15, "percent_of_heat_capacity_that_carries_half_the_heat": 2.2}, "frequency_below_which_heat_is_carried_cm-1": {"50%": 59, "90%": 119}, "percent_of_heat_by_frequency_cm-1": {"0 to 20": 15, "20 to 40": 20, "40 to 60": 18, "60 to 80": 17, "80 to 100": 10, "100 to 120": 12, "120 to 140": 9, "over 140": 1}, "percent_of_heat_by_branch": {"1": 25, "2": 24, "3": 35, "4": 5, "5": 6, "6": 4, "7 to 9": 1}, "modes_that_carry_the_most_heat": [{"branch": 1, "at": "q = (1/17, 1/17, 1/17)", "equivalent_wavevectors": 8, "frequency_cm-1": 11, "speed_km_per_s": 2.2, "lifetime_ps": 380, "percent_of_heat": 4.2}, {"branch": 2, "at": "q = (1/17, 1/17, 1/17)", "equivalent_wavevectors": 8, "frequency_cm-1": 11, "speed_km_per_s": 2.2, "lifetime_ps": 380, "percent_of_heat": 4.2}, {"branch": 3, "at": "q = (1/17, 1/17, 1/17)", "equivalent_wavevectors": 8, "frequency_cm-1": 22, "speed_km_per_s": 4.2, "lifetime_ps": 90, "percent_of_heat": 3.8}, {"branch": 3, "at": "q = (2/17, 0, 0)", "equivalent_wavevectors": 6, "frequency_cm-1": 24, "speed_km_per_s": 4.0, "lifetime_ps": 99, "percent_of_heat": 2.6}, {"branch": 3, "at": "q = (3/17, 1/17, 1/17)", "equivalent_wavevectors": 24, "frequency_cm-1": 41, "speed_km_per_s": 4.0, "lifetime_ps": 33, "percent_of_heat": 2.6}, {"branch": 2, "at": "q = (2/17, 0, 0)", "equivalent_wavevectors": 6, "frequency_cm-1": 14, "speed_km_per_s": 2.3, "lifetime_ps": 260, "percent_of_heat": 2.3}, {"branch": 1, "at": "q = (2/17, 0, 0)", "equivalent_wavevectors": 6, "frequency_cm-1": 14, "speed_km_per_s": 2.3, "lifetime_ps": 260, "percent_of_heat": 2.3}, {"branch": 3, "at": "q = (2/17, 2/17, 0)", "equivalent_wavevectors": 12, "frequency_cm-1": 35, "speed_km_per_s": 4.0, "lifetime_ps": 44, "percent_of_heat": 2.0}], "heat_capacity_weighted_anharmonic_linewidth_percent_of_frequency": 0.76, "cubic_forces_at_classical_thermal_displacements_percent_of_harmonic": 16, "four_phonon_percent_of_heat_carrying_phonons_scattering": 7, "tunnelling_percent_of_conductivity": 1}, "ground_state": {"method": "r²SCAN", "program": "our DFT code", "energy_above_hull_meV_per_atom": 0, "magnetic_order_without_4f_moments": "none"}, "notes_on_the_results": {"notes": ["The conductivity would be 9% higher without four-phonon scattering, and 1% lower in the relaxation-time approximation.", "Our own correction for the longest sound waves, which phono3py's mesh samples poorly, gives 9% of the conductivity.", "By the fitted force constants, the lowest optical mode at Γ is 142 cm⁻¹, with 53% of its kinetic energy on Er and 41% on Sb; and the lowest mode of the waves that double the cell, at L, is 70 cm⁻¹, moving the atoms mostly across the wavevector, with 45% of its kinetic energy on Er, 41% on Pd and 14% on Sb. A mode can be low because its atoms are heavy, so these shares needn't show which atom is held most loosely.", "A separate calculation of its harmonic spectrum, by frozen waves, found no imaginary mode at its own wavevectors.", "The remaining notes are on the crystal's structure and ground state.", "Without spin–orbit coupling, a narrow gap in r²SCAN of a compound of Sb, Te, Hg or Tl can be too wide as well as too narrow."]}, "run_times": {"this_property": ["Drawing of randomly displaced supercells: 1 s on 4 vCPUs (AMD EPYC).", "Our DFT code, r²SCAN single point, 76 runs: from 13 s (18 atoms, 48 k-points) to 58 s (30 atoms, 80 k-points) on 16 vCPUs (AMD EPYC), summing to 29 min.", "Our DFT code, r²SCAN single point, 6 runs (18 atoms, 36 k-points): 25 to 37 s each on 4 vCPUs (AMD EPYC), summing to 3.3 min.", "phono3py and FourPhonon, phonon Boltzmann transport with three-phonon scattering and randomly sampled four-phonon processes, after a fit of force constants to given forces (3 atoms, 4,913 three-phonon q-points): 91 s on 16 vCPUs (AMD EPYC).", "Together these used 8.4 vCPU-hours."]}}